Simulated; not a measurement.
{"material": "amorphous SiO₂/largely crystalline HfO₂ with an oxide layer of 75% Ti and 25% Te", "family": "dipole layers between amorphous silica and largely crystalline hafnia", "design": {"dopant": "Ti", "codopant": "Te", "share": 25}, "added_cations_1e14_per_cm2": {"Te": 1.81, "Ti": 5.44}, "method": "Learned potentials made this structure. NEP89 quenched the two films, and PET-MAD relaxed them, and then, with every mass set to 25 u, melted the middle of the stack at 5000 K, held it at 3200 K for 4.5 ps, cooled it to 1400 K in 9 ps and then to 100 K, and relaxed it. r²SCAN at 500 eV (PAW, Γ point, dipole correction) then relaxed it for up to 12 steps, towards 0.12 eV/Å. Atoms tagged 0 stayed where the potentials put them, and those tagged 2 moved as one body. The undoped stacks' and crystalline oxides' values were calculated beforehand in the DFT code, with the same PAW files. A threshold shift is the vacuum step of a blank, which is the same stack with a layer of HfO₂, less this stack's.", "check_against_measurements": "This method missed its check: for six elements, differences between mean shifts were 0.32 V off, where 0.25 was allowed and predicting no change gives 0.44. That supports a large change's direction, and not its size. The other quantities are unchecked. No measured shift was compared for Te. Measured with Ti alone, in other stacks: about +0.25 V for 1 nm of its oxide (Maeng et al., Applied Physics Letters 96, 082905, 2010).", "limits": "There is no silicon channel, gate metal or fixed charge, and the layer was put at the interface by hand. The potentials have no explicit long-range electrostatics. PET-MAD's energies favour large dipoles more than r²SCAN's do, so it probably exaggerates differences between layers. The slab's free faces can set its gap. The melt's height is fixed by an assumed volume for each oxide, which the added thickness mostly repeats.", "note": "This is one small glass. Its step scatters from glass to glass by 0.6 to 1.2 V, depending on the layer, so only the mean of many is a prediction. A state's shares are as the DFT code divides it among the atoms, and another division would give other shares.", "zero_of_the_shifts": "The blank only adds HfO₂ to HfO₂, which should shift nothing, yet its vacuum step lies 0.26 ± 0.05 V from that of the stack with no layer, for an unknown cause. So the zero of these shifts is unsure by about that much, and those from the blank were mostly more negative than the measured ones.", "threshold_shift_of_all_cells_V": {"mean": -0.373, "standard_error": 0.063, "cells": 126, "mean_from_the_stack_with_no_layer": -0.104}, "r2SCAN": {"vacuum_step_hafnia_less_silica_eV": -1.206, "slab_gap_eV": 2.925, "highest_filled_state_shares": {"Si": 0.01, "O": 0.82, "Hf": 0.04, "Te": 0.13, "Ti": 0.01}, "lowest_empty_state_shares": {"Si": 0.0, "O": 0.23, "Hf": 0.05, "Te": 0.05, "Ti": 0.67}, "threshold_shift_V": -0.186, "largest_force_left_eV_per_angstrom": 0.462, "dopants": {"Te": {"effective_coordination_number": 3.97, "oxygen_bond_angstrom": 1.992, "share_of_its_oxygens_on_Si": 0.12, "share_of_its_oxygens_on_Hf": 0.62}, "Ti": {"effective_coordination_number": 3.84, "oxygen_bond_angstrom": 1.841, "share_of_its_oxygens_on_Si": 0.23, "share_of_its_oxygens_on_Hf": 0.55}}, "Si_O_Si_bridges": 44, "oxygens_on_one_Si": 7, "O_O_bonds": 0}, "structure_from_the_learned_potentials": {"cell_angstrom": [10.5, 10.5, 29.0], "elements": "Si O O O O O O O O O Si Si O Si O O O O O Si O O Si Si Si O O Si O O O O O Si Si Si Si O O O Si O Si O O Si O Si O O O O O O O Si Si O O Si O Si Si O O Si O O O O O Si Hf Hf O Hf Hf O O O Hf O Hf O O O O O O O O O O O Hf Hf O O O O O O O O O O O Hf O O O Hf O Hf Hf O Hf O O Hf O Hf Hf O O Hf O O Hf O O Hf Hf O Hf O O O Hf O Hf O O Hf O Te O Ti O Ti Ti O O O O O Ti O O Te O O O O Ti O O Ti", "tags": "010010000000111110100001100110100011110101010110101010110010011000011110111212122212222222211122112221121221121212111212122211122111212111121221111111111111111111111111", "positions_angstrom": [[1.001, 0.464, 6.193], [0.82, 9.147, 9.755], [0.733, 9.462, 5.566], [10.414, 1.648, 5.851], [3.895, 5.489, 11.591], [9.079, 9.995, 8.53], [3.467, 5.588, 7.405], [7.79, 6.24, 5.205], [2.524, 7.428, 5.58], [0.857, 7.606, 7.518], [3.625, 1.691, 6.656], [9.263, 5.832, 5.787], [10.008, 3.198, 11.367], [3.646, 7.076, 11.921], [7.541, 1.884, 19.207], [7.233, 4.169, 12.384], [7.32, 6.66, 11.464], [1.061, 4.887, 7.754], [10.327, 0.715, 15.417], [0.24, 6.236, 8.148], [2.949, 3.075, 7.143], [9.174, 3.035, 7.884], [0.988, 7.881, 5.915], [7.885, 5.165, 11.346], [2.901, 4.246, 11.226], [4.939, 6.402, 5.257], [7.831, 2.153, 5.827], [0.01, 4.218, 12.487], [0.262, 6.529, 9.736], [4.55, 7.909, 7.337], [5.2, 2.364, 9.792], [6.599, 3.22, 7.884], [0.977, 0.293, 7.799], [2.572, 4.368, 8.017], [9.256, 1.808, 11.047], [0.071, 10.373, 9.067], [9.742, 6.985, 12.954], [7.236, 9.02, 10.386], [10.41, 6.859, 5.195], [5.039, 7.94, 11.843], [3.802, 6.824, 6.372], [8.041, 2.207, 10.032], [9.294, 2.764, 6.261], [7.961, 4.743, 9.776], [5.089, 1.95, 5.989], [6.31, 7.762, 10.868], [2.713, 4.201, 9.612], [7.906, 3.385, 8.862], [1.532, 4.543, 12.071], [3.947, 0.714, 7.89], [2.405, 7.537, 10.969], [9.305, 6.053, 7.412], [10.369, 0.976, 10.214], [6.349, 5.993, 7.367], [5.265, 3.705, 14.537], [4.675, 1.811, 11.271], [7.565, 9.588, 8.861], [6.233, 4.165, 5.43], [9.444, 5.525, 12.038], [6.339, 5.727, 5.76], [6.504, 0.295, 8.635], [5.037, 0.858, 9.111], [0.86, 7.799, 10.593], [2.498, 0.951, 5.745], [7.126, 8.416, 7.842], [6.422, 2.822, 6.297], [9.533, 4.225, 5.535], [0.492, 6.412, 13.781], [5.591, 7.09, 9.593], [3.432, 2.787, 11.684], [4.412, 0.306, 10.556], [5.906, 7.376, 8.072], [1.775, 8.672, 19.463], [8.77, 10.257, 19.296], [8.105, 0.091, 17.408], [8.902, 7.044, 23.376], [7.224, 1.89, 17.17], [1.898, 8.298, 21.792], [0.648, 6.923, 19.122], [1.902, 0.323, 21.987], [3.651, 9.71, 22.276], [5.401, 8.298, 21.794], [3.909, 7.035, 17.486], [0.154, 5.894, 23.8], [3.651, 3.087, 23.747], [8.901, 5.571, 21.99], [0.151, 8.334, 23.749], [5.399, 3.048, 21.791], [7.147, 3.086, 23.746], [7.15, 8.336, 23.751], [3.652, 0.647, 23.8], [3.96, 9.407, 19.982], [1.118, 3.547, 16.14], [5.63, 0.593, 16.715], [3.651, 4.459, 22.276], [0.151, 9.709, 22.278], [5.298, 8.838, 17.802], [7.727, 2.222, 15.041], [0.152, 3.086, 23.745], [7.15, 0.647, 23.805], [1.902, 3.049, 21.791], [7.76, 5.12, 15.757], [1.397, 9.088, 15.017], [3.652, 5.896, 23.803], [10.138, 1.652, 19.631], [8.9, 8.298, 21.794], [5.403, 0.323, 21.986], [6.83, 5.396, 17.699], [10.311, 6.181, 16.378], [5.4, 5.573, 21.987], [2.71, 8.862, 17.608], [7.151, 9.709, 22.28], [2.692, 6.74, 15.976], [1.903, 7.043, 23.374], [5.376, 3.191, 19.72], [5.692, 6.487, 18.938], [3.97, 0.016, 18.039], [8.9, 0.322, 21.991], [8.116, 8.291, 18.908], [5.402, 1.794, 23.374], [8.697, 5.502, 18.465], [8.901, 1.794, 23.376], [5.4, 7.044, 23.376], [7.149, 5.897, 23.8], [2.062, 0.373, 19.224], [9.577, 7.294, 17.88], [0.22, 4.334, 20.157], [0.152, 0.646, 23.801], [1.902, 1.796, 23.374], [7.0, 9.939, 20.234], [5.711, 8.53, 15.076], [1.992, 5.262, 19.466], [7.15, 4.46, 22.275], [0.044, 9.55, 20.216], [0.152, 4.46, 22.275], [4.483, 1.6, 19.114], [5.999, 3.575, 17.762], [7.781, 10.074, 14.817], [8.926, 3.493, 19.48], [1.904, 5.574, 21.984], [9.728, 4.406, 15.885], [3.647, 8.337, 23.746], [8.9, 3.048, 21.792], [5.878, 8.349, 19.689], [2.981, 5.047, 17.722], [6.788, 6.765, 14.891], [8.931, 3.17, 17.384], [1.029, 10.196, 16.36], [5.676, 1.739, 12.51], [8.844, 0.867, 14.334], [6.669, 9.471, 16.227], [8.517, 7.427, 13.834], [2.498, 0.937, 16.742], [10.336, 8.005, 11.847], [7.127, 4.276, 20.14], [0.048, 9.22, 17.647], [1.851, 7.372, 14.614], [3.739, 4.32, 20.197], [1.906, 3.044, 18.673], [2.74, 3.165, 16.892], [8.868, 1.118, 12.466], [3.097, 6.978, 19.411], [7.661, 7.631, 16.454], [10.059, 3.829, 13.962], [6.454, 2.99, 13.666], [3.189, 7.327, 13.427], [5.457, 6.199, 16.381], [1.391, 1.808, 19.966]]}, "structure_after_r2SCAN": {"cell_angstrom": [10.5, 10.5, 29.0], "elements": "Si O O O O O O O O O Si Si O Si O O O O O Si O O Si Si Si O O Si O O O O O Si Si Si Si O O O Si O Si O O Si O Si O O O O O O O Si Si O O Si O Si Si O O Si O O O O O Si Hf Hf O Hf Hf O O O Hf O Hf O O O O O O O O O O O Hf Hf O O O O O O O O O O O Hf O O O Hf O Hf Hf O Hf O O Hf O Hf Hf O O Hf O O Hf O O Hf Hf O Hf O O O Hf O Hf O O Hf O Te O Ti O Ti Ti O O O O O Ti O O Te O O O O Ti O O Ti", "tags": "010010000000111110100001100110100011110101010110101010110010011000011110111212122212222222211122112221121221121212111212122211122111212111121221111111111111111111111111", "positions_angstrom": [[1.001, 0.464, 6.193], [0.832, 9.149, 9.773], [0.733, 9.462, 5.566], [10.414, 1.648, 5.851], [4.016, 5.442, 11.565], [9.079, 9.995, 8.53], [3.467, 5.588, 7.405], [7.79, 6.24, 5.205], [2.524, 7.428, 5.58], [0.857, 7.606, 7.518], [3.625, 1.691, 6.656], [9.263, 5.832, 5.787], [10.111, 3.313, 11.198], [3.663, 7.025, 11.837], [8.171, 2.315, 19.072], [7.338, 4.139, 12.353], [7.353, 6.664, 11.488], [1.061, 4.887, 7.754], [10.905, 1.096, 15.231], [0.24, 6.236, 8.148], [2.949, 3.075, 7.143], [9.174, 3.035, 7.884], [0.988, 7.881, 5.915], [7.94, 5.183, 11.332], [2.996, 4.23, 11.196], [4.939, 6.402, 5.257], [7.831, 2.153, 5.827], [0.123, 4.231, 12.408], [0.291, 6.538, 9.728], [4.55, 7.909, 7.337], [5.224, 2.35, 9.796], [6.599, 3.22, 7.884], [0.977, 0.293, 7.799], [2.572, 4.368, 8.017], [9.368, 1.903, 10.948], [0.082, 10.355, 9.056], [9.979, 6.946, 12.921], [7.244, 9.016, 10.388], [10.41, 6.859, 5.195], [5.056, 7.9, 11.88], [3.802, 6.824, 6.372], [8.067, 2.215, 10.025], [9.294, 2.764, 6.261], [7.981, 4.757, 9.761], [5.089, 1.95, 5.989], [6.327, 7.756, 10.89], [2.768, 4.169, 9.594], [7.906, 3.385, 8.862], [1.628, 4.595, 12.001], [3.947, 0.714, 7.89], [2.634, 7.476, 10.646], [9.305, 6.053, 7.412], [10.446, 1.027, 10.137], [6.349, 5.993, 7.367], [5.435, 3.735, 14.551], [4.716, 1.788, 11.276], [7.565, 9.588, 8.861], [6.233, 4.165, 5.43], [9.506, 5.537, 12.025], [6.339, 5.727, 5.76], [6.504, 0.295, 8.635], [5.037, 0.848, 9.113], [1.058, 7.763, 10.508], [2.498, 0.951, 5.745], [7.126, 8.416, 7.842], [6.422, 2.822, 6.297], [9.533, 4.225, 5.535], [0.469, 6.125, 13.89], [5.626, 7.087, 9.603], [3.472, 2.763, 11.694], [4.433, 0.291, 10.564], [5.906, 7.376, 8.072], [2.59, 9.03, 19.399], [9.526, 10.552, 19.074], [8.624, 0.443, 17.289], [9.666, 7.367, 23.192], [7.766, 2.254, 17.03], [2.663, 8.622, 21.608], [1.419, 7.293, 18.998], [2.666, 0.647, 21.802], [4.415, 10.034, 22.091], [6.165, 8.622, 21.61], [4.556, 7.402, 17.29], [0.918, 6.218, 23.616], [4.415, 3.411, 23.563], [9.666, 5.895, 21.806], [0.915, 8.657, 23.564], [6.164, 3.371, 21.606], [7.911, 3.41, 23.562], [7.915, 8.66, 23.567], [4.417, 0.971, 23.616], [4.631, 9.753, 19.855], [1.769, 4.013, 15.863], [6.215, 0.899, 16.417], [4.416, 4.782, 22.091], [0.915, 10.032, 22.094], [5.914, 9.202, 17.628], [8.014, 2.452, 14.911], [0.916, 3.409, 23.561], [7.914, 0.97, 23.621], [2.666, 3.372, 21.606], [8.443, 5.505, 15.579], [1.679, 9.171, 14.953], [4.416, 6.22, 23.619], [10.825, 1.981, 19.359], [9.664, 8.622, 21.61], [6.167, 0.646, 21.802], [7.575, 5.823, 17.577], [11.204, 6.68, 16.203], [6.164, 5.896, 21.803], [3.33, 9.2, 17.486], [7.915, 10.032, 22.096], [3.421, 7.195, 15.718], [2.667, 7.367, 23.19], [6.179, 3.485, 19.535], [6.48, 6.893, 18.826], [4.589, 0.396, 17.74], [9.664, 0.646, 21.807], [8.887, 8.584, 18.75], [6.166, 2.117, 23.19], [9.545, 5.809, 18.169], [9.665, 2.118, 23.191], [6.165, 7.367, 23.192], [7.914, 6.221, 23.616], [2.813, 0.797, 19.061], [10.373, 7.66, 17.797], [0.982, 4.622, 19.955], [0.916, 0.97, 23.617], [2.666, 2.119, 23.19], [7.762, 10.259, 20.044], [6.289, 8.84, 14.899], [2.758, 5.568, 19.295], [7.914, 4.783, 22.091], [0.822, 9.891, 20.026], [0.916, 4.783, 22.091], [5.316, 1.925, 18.781], [6.678, 4.01, 17.59], [8.459, 10.358, 14.718], [9.65, 3.825, 19.223], [2.668, 5.897, 21.8], [10.357, 4.847, 15.621], [4.411, 8.661, 23.562], [9.664, 3.372, 21.608], [6.54, 8.743, 19.518], [3.616, 5.419, 17.474], [7.239, 7.079, 14.748], [9.534, 3.481, 17.114], [1.557, 10.532, 16.131], [5.739, 1.731, 12.501], [9.343, 1.292, 14.232], [7.296, 9.796, 16.054], [8.833, 7.741, 13.643], [3.097, 1.234, 16.486], [10.793, 7.882, 11.926], [7.898, 4.69, 19.919], [0.561, 9.69, 17.472], [1.967, 7.385, 14.782], [4.484, 4.609, 19.992], [2.591, 3.406, 18.398], [3.384, 3.57, 16.608], [9.078, 1.275, 12.404], [3.861, 7.285, 19.241], [8.18, 7.914, 16.308], [10.282, 3.653, 13.869], [6.572, 2.969, 13.628], [2.864, 7.251, 13.188], [6.064, 6.458, 16.298], [2.07, 2.22, 19.733]]}, "run_times": ["melt and quench of 2 cells with the learned potential PET-MAD, 64 runs (168 atoms): 2,744 to 5,994 s each on 4 vCPUs (AMD EPYC, Intel Xeon).", "r²SCAN relaxation, 128 runs (168 atoms): 97 to 1,153 s each on 16 vCPUs (AMD EPYC, Intel Xeon).", "HSE06 single point, 4 runs (168 atoms): 422 to 689 s each on 16 vCPUs (AMD EPYC, Intel Xeon)."]}